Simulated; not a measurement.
{"fragment": "WOF4", "formula": "WOF4", "covered_by": "CH3*, 6 in the cell, or 4.8 a nm²", "face": "tetragonal WSi₂(112)", "about": "Part of a network of reactions for the thermal atomic layer deposition of WSi2 on itself. The slab was cut from the crystal at rev-vdW-DF2's lattice (a = 3.226, c = 7.858 Å), and is 8.4 Å thick, with its lowest 57% of atoms held and Si outermost. In rev-vdW-DF2 it had the lowest surface energy of 19 endings of 9 low-index faces that aren't polar, each in its smallest cell, at chemical potentials midway between those of the film's equilibria with its two neighbouring solids. In rev-vdW-DF2's tests of this slab with Cl, CO and an adatom, a finer k-mesh than the energies' moved an energy of adsorption by up to 0.005 eV (0.3%), a wider cell (where the site was the same) by 0.04 eV (2.4%), and more held layers by 0.09 eV (5.5%), where the percentages are of those energies' mean size. Its outer atoms shift off their symmetric places, in patterns that lie within 0.02 eV a cell of one another. The film is taken to be this form of the crystal, though it may grow in another, or be amorphous.", "method": "Plane-wave PAW DFT in our DFT code. rev-vdW-DF2 made the structures and vibrations, from starts that learned potentials proposed, and r²SCAN+rVV10, optB88-vdW and RPBE are single points on those structures. optB88-vdW is close kin to rev-vdW-DF2, so their agreement shows little. RPBE has no dispersion, so it binds large fragments too weakly, to the slab and to each other. A star marks what is adsorbed. Energies are electronic, with no zero-point energy unless they say so. PET-MAD ran with D3 dispersion. The slab is W24Si60, with its lowest 48 atoms held, in a cell of 1.24 nm² by 27.5 Å, with a dipole correction. Its k-mesh is 2×2 shifted for structures and 3×3 for energies, which are extrapolated from a Gaussian smearing of 0.2 eV. Each energy had a search for lower electronic states. rev-vdW-DF2's also tested for a magnet, and the other methods have spin only where it found one. In a bond or a structure the slab's atoms are marked (s) and the layer's (l), and z is from the slab's highest atom under the layer alone. Atoms count as bonded within 1.22 times the sum of their covalent radii plus 0.1 Å, and hollows of different stacking aren't told apart. Wavenumbers are with the slab held still, so by the reduced mass the stretch of a bond to one of its atoms is too low, by up to about half where that atom is much the lighter. The layer is held still too, so the stretch of a heavy atom's bond to one of its light atoms can be several times too low. The layer's copies are spectators, and whatever the equation names is added to them. Every structure has that same count, which stay whole on the slab but are arranged anew, and its energy is taken against the layer alone, as its own search arranged it, which needn't be the lowest way. What is added can squeeze the spectators into the rest of a small cell, which can cost more than on a wide face at this coverage. Only a metal atom that is added, bare or in a complex, may bond to spectators, and not if one of its ligands is their like. Any other bond to one counts as another species, and so as another step. Whether such a layer would form, or last at a process's temperature, isn't tested here.", "the_layer_alone_in_rev-vdW-DF2": {"copies_by_their_bonds": {"C to 1 Si": 6}}, "known_errors": ["Against 9 binding energies of H, O and small molecules on Ru, Rh and Ir, derived from measurements, the mean absolute error was 0.33 eV (29% of the mean size) in rev-vdW-DF2, 0.49 (43%) in r²SCAN+rVV10, 0.33 (29%) in optB88-vdW and 0.29 (25%) in RPBE. In rev-vdW-DF2, all of them were too strong. RPBE's error is mostly that of NH₃ and two alkanes, which it binds too weakly or not at all. In rev-vdW-DF2, 7 differences between them of over 0.2 eV (0.61 on average) were 25% off, and 100% had the right sign. So rev-vdW-DF2 missed our pass mark (0.2 eV and 25%, with differences under 50% off and 85% right in sign). Trends between faces are barely tested. No measured case had a halogen, a precursor or a large ligand, or was on Mo or a compound.", "In all 26 whole reactions that were checked against tabulated enthalpies (of metal halides, carbonyls and RuO₄), all four methods put the way from the gaseous precursor to the film too far uphill, by a mean 1.6 to 1.9 eV a molecule (47% to 57% of the mean size). Their spread doesn't show this error, and how it's shared among the steps is unknown.", "That check is of clean faces. Among spectators only two values were checked, water's binding among O on Ru and CO's barrier to burning among O on Rh (with 0.44 of a layer, against the measured 0.5), and the mean absolute error was 0.18 eV (20% of the mean size) in rev-vdW-DF2, 0.33 (37%) in r²SCAN+rVV10, 0.18 (21%) in optB88-vdW and 0.27 (30%) in RPBE. These are too few for a pass.", "A lower arrangement may exist. A fragment that is no step's reactant has seldom had such a start.", "Of 161 random states and tops on covered faces, a search twice as long from another seed found one lower by over 0.1 eV for 29 (18%), by 1.12 eV at most, and only a higher one for 25. It found one for 1 of the 2 that had none.", "In 14 random cases with no spin in the narrower cells, VASP's r²SCAN+rVV10 gave the saddles' heights over their two ends within 0.008 eV of this program's on average (1.0% of their mean size), and 0.04 eV at worst."], "search": "The learned potential PET-MAD relaxed 56 starts, and then 32 changes to the lowest. The starts brought the free molecule down onto the layer or into a hole in it, or took its poses from the clean face, so a lower form may lie behind a barrier. Another learned potential relaxed the lowest again. DFT relaxed 5 of the proposed structures.", "reaction": "WOF4(g) → WOF4*", "its_energy_eV": {"covered": {"rev-vdW-DF2": -0.36, "r²SCAN+rVV10": -0.4, "optB88-vdW": -0.5, "RPBE": 0.05, "range": "0.55 eV, 168% of their mean size (0.14 eV without RPBE)", "signs": "differ, but only by RPBE's"}, "clean": {"rev-vdW-DF2": -0.56, "r²SCAN+rVV10": -0.63, "optB88-vdW": -0.69, "RPBE": -0.02}}, "rise_from_the_clean_face_eV": {"rev-vdW-DF2": 0.2, "r²SCAN+rVV10": 0.23, "optB88-vdW": 0.19, "RPBE": 0.06, "range": "0.17 eV, 100% of their mean size (0.04 eV without RPBE)", "signs": "agree"}, "in_rev-vdW-DF2": {"bonded": "it lies clear of the slab", "bonded_on_the_clean_face": "W to 1 Si", "bonds_to_the_slab_Å": "none, and the nearest contact is 3.65 Å", "own_bonds_Å": {"W1–F2": 1.87, "W1–F3": 1.88, "W1–F4": 1.89, "W1–F5": 1.88, "W1–O6": 1.69}, "bader_charge_e": -0.27, "bader_charges_e": {"W1": 3.0, "F2": -0.6, "F3": -0.61, "F4": -0.64, "F5": -0.61, "O6": -0.8}, "work_function_eV": {"the_layer_alone": 4.12, "with_it": 4.95}, "moment_of_the_cell_μB": 0.25, "wavenumbers_cm-1": "17 19 23 35 50 51 104 227 231 234 276 281 305 593 626 649 668 1022", "to_the_nearest_spectators_Å": ["F4–H(l) 2.45", "F4–H(l) 2.45", "W1–H(l) 3.48"], "structure_Å": "W1 0.00 0.00 4.72; F2 -0.32 -0.31 6.54; F3 0.90 -1.65 4.72; F4 -0.39 -0.40 2.91; F5 -1.65 0.89 4.70; O6 1.19 1.20 4.66; H(l) -0.71 -2.74 2.28; H(l) -2.72 -0.75 2.28; H(l) -1.27 2.18 2.32"}, "notes": ["WOF4* is bound differently on the clean face (W to 1 Si), so the two faces' values are of unlike states."], "run_times": ["a search for a fragment's layers with the learned potential PET-MAD (156 atoms): 7,983 s on 16 vCPUs (AMD EPYC).", "anneals by molecular dynamics, and relaxations with a learned potential, and not DFT (108 atoms): 103 s on one shared H100.", "relaxations with a learned potential, and not DFT, 2 runs (108 to 114 atoms): 1 s each on one shared H100.", "rev-vdW-DF2 relaxation of a slab in our DFT code, 6 runs (108 to 114 atoms): 119 to 512 s each on 16 vCPUs (AMD EPYC, Intel Xeon).", "rev-vdW-DF2 single point on a slab in our DFT code, with a search for lower electronic states, 3 runs (108 atoms): 53 to 310 s each on 16 vCPUs (AMD EPYC, Intel Xeon).", "a search for a fragment's poses with the learned potential PET-MAD (90 atoms): 1,081 s on 16 vCPUs (AMD EPYC).", "a search for a fragment's poses among spectators with the learned potential PET-MAD (114 atoms): 654 s on 16 vCPUs (Intel Xeon).", "r²SCAN+rVV10 single point on a slab in our DFT code, with a search for lower electronic states (108 atoms): 257 s on 16 vCPUs (Intel Xeon).", "optB88-vdW single point on a slab in our DFT code, with a search for lower electronic states (108 atoms): 39 s on 16 vCPUs (AMD EPYC).", "RPBE single point on a slab in our DFT code, with a search for lower electronic states (108 atoms): 44 s on 16 vCPUs (Intel Xeon).", "rev-vdW-DF2 single point on a slab in our DFT code, with a search for lower electronic states (114 atoms): 162 s on 32 vCPUs (AMD EPYC).", "rev-vdW-DF2 force constants of an adsorbate by finite differences in our DFT code (114 atoms): 2,355 s on 16 vCPUs (Intel Xeon).", "r²SCAN+rVV10 single point on a slab in our DFT code, with a search for lower electronic states (114 atoms): 210 s on 32 vCPUs (AMD EPYC).", "optB88-vdW single point on a slab in our DFT code, with a search for lower electronic states (114 atoms): 113 s on 32 vCPUs (AMD EPYC).", "RPBE single point on a slab in our DFT code, with a search for lower electronic states (114 atoms): 99 s on 32 vCPUs (AMD EPYC)."]}